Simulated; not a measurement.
{"series": "A molecule parts over two of the surface's atoms (the etchant: HX; the proton's relay: none; the surface: GaAs(110), with one OH on each top Ga and one H on each top As; the earlier steps: 1 × HX on one As; the atoms to which its halves are drawn: Ga and AsH₂)", "what_changes": "the halogen X", "about": "These values are gathered from the members' own records, and the series may have further members that aren't given here. A pair of members is compared in the methods that have both. The methods disagree on it if two put it in opposite orders, each by more than any stated margin, and it's otherwise too close to tell if one is within that margin. Signs are counted likewise. A percentage is null where the mean size is within the margin. Agreement between methods doesn't show that they're right.", "quantities": [{"quantity": "the barrier from the lowest earlier minimum on the surface to the saddle, in eV", "methods_and_checks": ["Plane-wave PAW DFT on slabs in the DFT code, with no zero-point terms. A learned potential proposed the structures, r²SCAN+rVV10 converged them, and any other method is a single point on those. This sort of step hasn't been checked against measurements. Where 17 saddles from the same search were set against experiments, mostly for small molecules on silicon and metals, r²SCAN+rVV10's energy from the gas was off by 0.38 eV on average (70% of their mean size), and too low in 16. RPBE has no dispersion term, so can put a state that dispersion binds, as it does a large adsorbed molecule, far too high. The methods' agreement is therefore also counted without it."], "members": [{"member": "F", "note": "Its own record lists a doubt. Its path also pulls a cation from its site. Its path starts after some of the surface's atoms have changed their bonds, whose barrier wasn't calculated.", "r²SCAN+rVV10": 1.18, "HSE06-D3(BJ)": 1.45, "rev-vdW-DF2": 1.22, "RPBE": 1.34, "ωB97M-V": 1.33}, {"member": "Cl", "note": "Its own record lists a doubt. Its path also pulls a cation from its site. Its path starts after some of the surface's atoms have changed their bonds, whose barrier wasn't calculated.", "r²SCAN+rVV10": 0.7, "HSE06-D3(BJ)": 0.78, "rev-vdW-DF2": 0.78, "ωB97M-V": 0.73}, {"member": "Br", "note": "No path was found."}]}, {"quantity": "the largest rise on the whole way from the reactants to the products, any desorption included, in eV", "methods_and_checks": ["Plane-wave PAW DFT on slabs in the DFT code, with no zero-point terms. A learned potential proposed the structures, r²SCAN+rVV10 converged them, and any other method is a single point on those. This sort of step hasn't been checked against measurements. Where 17 saddles from the same search were set against experiments, mostly for small molecules on silicon and metals, r²SCAN+rVV10's energy from the gas was off by 0.38 eV on average (70% of their mean size), and too low in 16. RPBE has no dispersion term, so can put a state that dispersion binds, as it does a large adsorbed molecule, far too high. The methods' agreement is therefore also counted without it."], "members": [{"member": "F", "note": "Its own record lists a doubt. Its path also pulls a cation from its site. Its path starts after some of the surface's atoms have changed their bonds, whose barrier wasn't calculated.", "r²SCAN+rVV10": 1.18, "HSE06-D3(BJ)": 1.45, "rev-vdW-DF2": 1.22, "RPBE": 1.34, "ωB97M-V": 1.33}, {"member": "Cl", "note": "Its own record lists a doubt. Its path also pulls a cation from its site. Its path starts after some of the surface's atoms have changed their bonds, whose barrier wasn't calculated. In r²SCAN+rVV10 its surface after the step lies 0.78 eV above the lowest product found, so a better way to the gas may need up to that much less.", "r²SCAN+rVV10": 0.73, "rev-vdW-DF2": 0.78, "ωB97M-V": 0.73}, {"member": "Br", "note": "No path was found."}]}, {"quantity": "the saddle's energy from the gas, in eV", "methods_and_checks": ["Plane-wave PAW DFT on slabs in the DFT code, with no zero-point terms. A learned potential proposed the structures, r²SCAN+rVV10 converged them, and any other method is a single point on those. This sort of step hasn't been checked against measurements. Where 17 saddles from the same search were set against experiments, mostly for small molecules on silicon and metals, r²SCAN+rVV10's energy from the gas was off by 0.38 eV on average (70% of their mean size), and too low in 16. RPBE has no dispersion term, so can put a state that dispersion binds, as it does a large adsorbed molecule, far too high. The methods' agreement is therefore also counted without it."], "members": [{"member": "F", "note": "Its own record lists a doubt. Its path also pulls a cation from its site. Its path starts after some of the surface's atoms have changed their bonds, whose barrier wasn't calculated.", "r²SCAN+rVV10": 0.24, "HSE06-D3(BJ)": 0.55, "rev-vdW-DF2": 0.34, "RPBE": 0.79, "ωB97M-V": 0.49}, {"member": "Cl", "note": "Its own record lists a doubt. Its path also pulls a cation from its site. Its path starts after some of the surface's atoms have changed their bonds, whose barrier wasn't calculated. ", "r²SCAN+rVV10": 0.14, "HSE06-D3(BJ)": 0.24, "rev-vdW-DF2": 0.13, "RPBE": 0.49, "ωB97M-V": 0.29}, {"member": "Br", "note": "No path was found."}], "agreement": {"margin": 0.03, "all methods but RPBE": {"on_each_member's_sign": {"agree": 2, "disagree": 0}, "on_each_pair's_order": {"agree": 1, "disagree": 0}}, "all methods": {"on_each_member's_sign": {"agree": 2, "disagree": 0}, "on_each_pair's_order": {"agree": 1, "disagree": 0}}, "HSE06-D3(BJ) against r²SCAN+rVV10": {"on_each_member's_sign": {"agree": 2, "disagree": 0}, "on_each_pair's_order": {"agree": 1, "disagree": 0}, "mean_difference": 0.205, "mean_absolute_difference_as_percent_of_the_mean_size": 107.9, "mean_absolute_difference_in_changes_between_members_as_percent_of_their_mean_size": 210.0}, "rev-vdW-DF2 against r²SCAN+rVV10": {"on_each_member's_sign": {"agree": 2, "disagree": 0}, "on_each_pair's_order": {"agree": 1, "disagree": 0}, "mean_difference": 0.045, "mean_absolute_difference_as_percent_of_the_mean_size": 28.9, "mean_absolute_difference_in_changes_between_members_as_percent_of_their_mean_size": 110.0}, "ωB97M-V against r²SCAN+rVV10": {"on_each_member's_sign": {"agree": 2, "disagree": 0}, "on_each_pair's_order": {"agree": 1, "disagree": 0}, "mean_difference": 0.2, "mean_absolute_difference_as_percent_of_the_mean_size": 105.3, "mean_absolute_difference_in_changes_between_members_as_percent_of_their_mean_size": 100.0}, "RPBE against r²SCAN+rVV10": {"on_each_member's_sign": {"agree": 2, "disagree": 0}, "on_each_pair's_order": {"agree": 1, "disagree": 0}, "mean_difference": 0.45, "mean_absolute_difference_as_percent_of_the_mean_size": 236.8, "mean_absolute_difference_in_changes_between_members_as_percent_of_their_mean_size": 200.0}}}, {"quantity": "the adsorption energy, in eV", "methods_and_checks": ["Plane-wave PAW DFT on slabs in the DFT code, with no zero-point terms. A learned potential proposed the structures, r²SCAN+rVV10 converged them, and any other method is a single point on those. This sort of step hasn't been checked against measurements. Where 17 saddles from the same search were set against experiments, mostly for small molecules on silicon and metals, r²SCAN+rVV10's energy from the gas was off by 0.38 eV on average (70% of their mean size), and too low in 16. RPBE has no dispersion term, so can put a state that dispersion binds, as it does a large adsorbed molecule, far too high. The methods' agreement is therefore also counted without it."], "members": [{"member": "F", "note": "Its own record lists a doubt. Its path also pulls a cation from its site. Its path starts after some of the surface's atoms have changed their bonds, whose barrier wasn't calculated.", "HSE06-D3(BJ)": -0.9, "rev-vdW-DF2": -0.89, "RPBE": -0.54, "ωB97M-V": -0.84}, {"member": "Cl", "note": "Its own record lists a doubt. Its path also pulls a cation from its site. Its path starts after some of the surface's atoms have changed their bonds, whose barrier wasn't calculated. ", "HSE06-D3(BJ)": -0.54, "rev-vdW-DF2": -0.65, "RPBE": -0.44, "ωB97M-V": -0.44}]}, {"quantity": "the reaction energy, in eV", "methods_and_checks": ["Plane-wave PAW DFT on slabs in the DFT code, with no zero-point terms. A learned potential proposed the structures, r²SCAN+rVV10 converged them, and any other method is a single point on those. This sort of step hasn't been checked against measurements. Where 17 saddles from the same search were set against experiments, mostly for small molecules on silicon and metals, r²SCAN+rVV10's energy from the gas was off by 0.38 eV on average (70% of their mean size), and too low in 16. RPBE has no dispersion term, so can put a state that dispersion binds, as it does a large adsorbed molecule, far too high. The methods' agreement is therefore also counted without it."], "members": [{"member": "F", "note": "Its own record lists a doubt. Its path also pulls a cation from its site. Its path starts after some of the surface's atoms have changed their bonds, whose barrier wasn't calculated.", "r²SCAN+rVV10": -0.3, "HSE06-D3(BJ)": 0.09, "rev-vdW-DF2": -0.28, "RPBE": -0.54, "ωB97M-V": -0.24}, {"member": "Cl", "note": "Its own record lists a doubt. Its path also pulls a cation from its site. Its path starts after some of the surface's atoms have changed their bonds, whose barrier wasn't calculated. It's to the lowest product found. The path's own is +0.17 eV in r²SCAN+rVV10, from a higher form of the surface. The lowest product also has Ga49–Cl97 and Ga51–O61 formed, compared with the higher form of the surface. This value counts from a form of the surface 0.07 eV below the prepared one in r²SCAN+rVV10. ", "r²SCAN+rVV10": -0.53, "HSE06-D3(BJ)": -0.28, "rev-vdW-DF2": -0.61, "RPBE": -0.85, "ωB97M-V": -0.55}, {"member": "Br", "note": "Its own record lists a doubt. It's to the lowest product found. The first search's product gives -0.35 eV in r²SCAN+rVV10, from a higher form of the surface. The lowest product also has As43–Ga49 and Ga51–O61 formed, and Ga49–O69 parted, compared with the higher form of the surface. r²SCAN+rVV10 chose that product, and in RPBE the record's other one is lower. This value counts from a form of the surface 0.07 eV below the prepared one in r²SCAN+rVV10. ", "r²SCAN+rVV10": -0.65, "HSE06-D3(BJ)": -0.47, "rev-vdW-DF2": -0.71, "RPBE": -0.84, "ωB97M-V": -0.67}], "agreement": {"margin": 0.03, "all methods but RPBE": {"on_each_member's_sign": {"agree": 2, "disagree": 1}, "on_each_pair's_order": {"agree": 3, "disagree": 0}}, "all methods": {"on_each_member's_sign": {"agree": 2, "disagree": 1}, "on_each_pair's_order": {"agree": 2, "disagree": 0, "too_close_to_tell": 1}}, "HSE06-D3(BJ) against r²SCAN+rVV10": {"on_each_member's_sign": {"agree": 2, "disagree": 1}, "on_each_pair's_order": {"agree": 3, "disagree": 0}, "mean_difference": 0.273, "mean_absolute_difference_as_percent_of_the_mean_size": 55.4, "mean_absolute_difference_in_changes_between_members_as_percent_of_their_mean_size": 60.0}, "rev-vdW-DF2 against r²SCAN+rVV10": {"on_each_member's_sign": {"agree": 3, "disagree": 0}, "on_each_pair's_order": {"agree": 3, "disagree": 0}, "mean_difference": -0.04, "mean_absolute_difference_as_percent_of_the_mean_size": 10.8, "mean_absolute_difference_in_changes_between_members_as_percent_of_their_mean_size": 28.6}, "ωB97M-V against r²SCAN+rVV10": {"on_each_member's_sign": {"agree": 3, "disagree": 0}, "on_each_pair's_order": {"agree": 3, "disagree": 0}, "mean_difference": 0.00667, "mean_absolute_difference_as_percent_of_the_mean_size": 6.8, "mean_absolute_difference_in_changes_between_members_as_percent_of_their_mean_size": 22.9}, "RPBE against r²SCAN+rVV10": {"on_each_member's_sign": {"agree": 3, "disagree": 0}, "on_each_pair's_order": {"agree": 2, "disagree": 0, "too_close_to_tell": 1}, "mean_difference": -0.25, "mean_absolute_difference_as_percent_of_the_mean_size": 50.7, "mean_absolute_difference_in_changes_between_members_as_percent_of_their_mean_size": 37.1}}}]}